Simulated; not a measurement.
{"formula": "MnRhAl2", "space_group": "P4/mmm", "property": "magnetic ground state among collinear orders", "method": {"name": "r²SCAN", "program": "dft", "known_error": "On metals of V to Ni other than oxides and halides in our tests, it told rightly whether a magnet has a net moment or is an antiferromagnet in 82 of 96, made strong magnets' net moments 14% too large on average, and gave moments to 13 of 22 that have no magnetic order. Its competing phases and elements may have used any of our builds. Put on one zero, their energies agreed within 0.13 meV per atom in nine of ten, but about one magnetic run in fifty ended in another state."}, "notes": ["The moments are spins alone, and a site's is that within a sphere whose radius is about 0.4 of its atom's shortest bond.", "Plain r²SCAN's moments in the antiferromagnetic metals that we tested were about right where the measured ones are large, but 1 to 2 μB too high where those are about 2 μB or less. Plain r²SCAN also gives moments, small or large, to many metals that have no magnetic order."], "caution": "Some of these results are doubtful; see the notes after them.", "values": {"magnetic_order": "antiferromagnetic", "kind_of_order_is_decided_in_this_method": true, "net_moment_μB_per_formula_unit": 0.0, "site_moments_μB": {"Mn": [3.15, -3.15], "Al": [0.05, -0.05, 0.0]}, "list_of_orders": [{"order": "the ground state's order (spins opposed in none of the Mn–Mn pairs at 3.24 Å and half at 4.07 Å)", "energy_meV_per_magnetic_atom": -25}, {"order": "spins opposed in none of the Mn–Mn pairs at 3.24 Å and 1/4 at 4.07 Å", "energy_meV_per_magnetic_atom": -5.8}, {"order": "parallel spins", "energy_meV_per_magnetic_atom": 0}, {"order": "spins opposed in half of the Mn–Mn pairs at 3.24 Å and half at 4.07 Å", "energy_meV_per_magnetic_atom": 63}, {"order": "spins opposed in all of the Mn–Mn pairs at 3.24 Å and none at 4.07 Å", "energy_meV_per_magnetic_atom": 106}]}, "structure": {"cell": {"a": 4.045, "c": 3.309}, "sites": [["Mn", "1a", 0, 0, 0], ["Rh", "1c", 0.5, 0.5, 0], ["Al", "2e", 0, 0.5, 0.5]], "relaxed_in": "r²SCAN", "starting_structure": "a calculated one from the Alexandria database"}, "ground_state": {"method": "r²SCAN", "program": "dft", "energy_above_hull_meV_per_atom": 68}, "notes_on_the_results": {"notes": ["By their coarse meshes of k-points, the list's energies can be several meV off.", "Spins are parallel out to 3.31 Å, and opposed in half of the Mn–Mn pairs at 4.05 Å and in half at 5.23 Å. The spins form alternating (100) layers, 4.0 Å apart.", "This is the lowest state found from 15 collinear starts. The list's distances and energies, per Mn, are from rougher runs with fewer k-points, on the structure relaxed from parallel spins. With the two compared states relaxed and with the full k-points, this state lies 27 meV per Mn below parallel spins. The list leaves out further states, from +91 up."]}}